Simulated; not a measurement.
{"material": "amorphous Hf₇₂Sr₂₈ oxide", "nominal_atomic_percent": {"Hf": 26.47, "O": 63.24, "Sr": 10.29}, "how_its_cells_were_made": "The learned potential PET-MAD-S 1.6 cooled 6 melts of about 98 atoms (starting temperature 4300 to 4500 K) at 95 to 99 K/ps, with its pressure corrected to DFT's, to 45% of their starting temperature, and then to 300 K in a few ps. VASP, in r²SCAN+rVV10 without spin, then relaxed each glass's atoms and volume at 0 K. Springs kept the hot anions from pairing. So fast a quench leaves more disorder than a real glass has, and the composition may really crystallise or unmix.", "cell": "Number 1 of 6. One cell's values scatter about the glass's.", "atoms_in_the_cell": {"Hf": 26, "O": 62, "Sr": 10}, "structure": {"method": "A learned potential's quench, last relaxed in r²SCAN+rVV10 by our DFT code.", "cubic_cell_side_angstrom": 11.027, "positions_angstrom": {"Hf": [[5.61, 3.64, 8.74], [1.47, 3.87, 9.39], [4.22, 4.07, 0.77], [2.6, 3.42, 3.81], [6.46, 6.37, 10.98], [1.58, 8.88, 3.87], [4.05, 0.55, 3.95], [10.96, 9.04, 0.89], [1.77, 9.29, 8.63], [10.69, 0.68, 8.72], [0.78, 1.39, 5.54], [8.96, 0.55, 0.88], [3.51, 6.74, 9.57], [7.1, 5.82, 2.92], [9.87, 10.64, 3.71], [4.38, 9.04, 6.39], [1.52, 5.7, 1.63], [3.26, 1.49, 8.21], [5.36, 3.73, 5.69], [5.34, 0.95, 0.54], [3.55, 8.5, 1.4], [4.75, 9.79, 9.53], [10.39, 3.48, 3.23], [9.92, 6.8, 4.22], [10.13, 9.13, 6.8], [4.03, 6.57, 4.12]], "O": [[3.49, 9.68, 3.39], [8.96, 9.77, 5.27], [4.87, 5.25, 10.02], [1.77, 9.44, 1.68], [5.77, 5.25, 4.34], [2.82, 7.96, 5.28], [2.19, 1.4, 3.65], [3.27, 4.91, 5.19], [1.14, 3.58, 2.27], [10.56, 4.18, 9.12], [0.83, 3.39, 4.89], [2.27, 7.13, 2.93], [4.84, 9.87, 0.73], [3.41, 4.87, 2.56], [5.29, 2.8, 10.56], [4.99, 7.36, 2.49], [2.19, 4.22, 0.15], [5.49, 0.53, 2.64], [0.73, 10.5, 7.35], [7.87, 5.87, 9.82], [0.52, 7.97, 7.96], [1.86, 5.81, 8.92], [3.39, 7.85, 7.89], [5.36, 7.77, 5.21], [0.17, 7.95, 5.28], [7.52, 7.13, 1.43], [8.93, 7.86, 7.66], [5.87, 9.22, 7.74], [7.43, 2.99, 8.58], [0.56, 10.1, 10.07], [5.06, 2.2, 7.4], [3.78, 0.58, 10.09], [9.17, 10.55, 8.03], [7.96, 7.21, 4.12], [10.97, 5.61, 3.0], [0.33, 7.04, 0.54], [3.18, 6.58, 0.56], [2.55, 1.51, 6.36], [2.97, 8.7, 10.27], [6.12, 4.8, 1.34], [5.04, 10.74, 5.48], [5.46, 7.84, 10.05], [6.32, 10.95, 9.84], [10.02, 1.62, 4.27], [10.72, 11.02, 1.79], [0.71, 10.53, 4.69], [8.19, 10.94, 2.74], [9.69, 1.4, 10.24], [3.86, 2.26, 1.51], [10.56, 8.66, 2.94], [5.69, 5.0, 7.24], [1.43, 1.78, 9.26], [3.44, 10.38, 7.9], [9.57, 2.48, 1.74], [10.61, 1.87, 7.1], [3.27, 3.51, 8.53], [7.22, 1.59, 0.81], [4.45, 2.57, 4.31], [9.83, 5.66, 5.78], [9.12, 9.61, 0.27], [7.08, 2.85, 5.56], [8.55, 4.54, 3.24]], "Sr": [[9.09, 3.67, 6.92], [6.98, 0.67, 7.2], [6.52, 9.22, 3.25], [1.69, 1.17, 0.95], [8.55, 3.5, 10.65], [10.24, 6.52, 9.35], [7.15, 6.82, 6.48], [7.82, 9.05, 9.4], [1.47, 6.18, 6.48], [7.27, 2.18, 3.22]]}}, "density": {"method": "The volume that VASP's r²SCAN+rVV10 gave after the learned potential's quench.", "known_error": "It was 4% from the measured density (root mean square) in 45 oxide glasses and dense films.", "g_per_cm3": 8.06}, "thermal_conductivity": {"method": "Calculated by the harmonic theory of Allen and Feldman, in r²SCAN+rVV10 without spin, by our plane-wave PAW DFT code. That relaxed the cell's atoms again at its volume, to 0.003 eV/Å, and found its force constants by perturbation theory, at 500 eV and Γ. They were interpolated to 4×4×4 wavevectors, with the long-ranged forces of the Born charges. A mode's diffusivity sums its couplings to the others by the heat flux, and we gave that sum's delta function a Gaussian's standard deviation of 1 meV, which is four spacings of the lower half of the modes. The modes have Bose–Einstein statistics, and the structure is frozen at every temperature. Anharmonicity, the long free paths of sound waves, any electrons' heat and a film's interfaces are left out.", "known_error": "It usually reads low, and it failed its check on films. For about 55 bulk oxide glasses at room temperature, it gave a median 0.8 of the measured value, and 0.65 to 1.1 for eight in ten. About a quarter of those were measured as diffusivities, which we multiplied by our own heat capacities. For 19 oxide and nitride films the median was 0.8 too, but that range was 0.5 to 1.6, and it predicted the changes between one laboratory's films no better than assuming none. In–Zn and In–Ga–Zn oxides read 0.45 to 0.75, and no oxide of Hf or Zr could be checked. Other temperatures are nearly unchecked, and the cold values can be much lower still, as Si₃N₄'s was at 100 K.", "at_300_k_w_per_m_k": 0.754, "along_x_y_and_z_at_300_k_w_per_m_k": [0.707, 0.784, 0.77], "by_temperature_w_per_m_k": {"100 K": 0.412, "150 K": 0.542, "200 K": 0.637, "250 K": 0.706, "300 K": 0.754, "400 K": 0.813, "500 K": 0.846, "600 K": 0.866}}, "dielectric_response": {"method": "Perturbation theory in r²SCAN+rVV10 by our DFT code, on a shifted 2×2×2 mesh, with the ions' part from the harmonic modes at Γ. One soft mode can dominate that part in a cell.", "known_error": "These weren't themselves checked against measurements. In 356 oxide cells both constants were a median 2% above those of a method in VASP, whose static constant erred by about 25% against measured oxides. That one was 1.6 to 1.8 times too high for five of nine films with much La or Zr, and only 0.4 to 0.6 of the four highest measured constants, those of Nb₂O₅, SrTa₂O₆, LaLuO₃ and a bismuth borate.", "electronic_dielectric_constant": 3.96, "static_dielectric_constant": 19.3, "mean_born_charges_e": {"Hf": 4.71, "O": -2.4, "Sr": 2.63}}, "run_times": ["r²SCAN+rVV10 relaxation, perturbation theory with a field and Allen–Feldman sums in our DFT code (98 atoms): 748 s on 16 vCPUs (AMD EPYC)."]}